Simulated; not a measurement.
{"formula": "Cu10GaAl6", "space_group": "P-31m", "property": "plasma frequency and Fermi velocity", "method": {"name": "r²SCAN", "program": "The DFT code and BoltzTraP2 26.3.1", "known_error": "In our tests on 28 metals, its plasma frequencies missed the measured ones by 13% in the median and were mostly too high, most of all in the magnets Fe and FeSn, at 1.7 and 2.6 times the measured."}, "notes": ["BoltzTraP2 interpolated the bands from 842 irreducible k-points. The sums over the Fermi surface are at 300 K, without spin–orbit coupling. The plasma frequency is Drude's, unscreened. All electrons are taken to have one mean free path λ, which isn't calculated. Correlations that make electrons heavier are left out."], "structure": {"cell": {"a": 7.113, "c": 5.059}, "sites": [["Cu", "2c", "1/3", "2/3", 0], ["Cu", "2d", "1/3", "2/3", 0.5], ["Cu", "6k", 0.3023, 0, 0.3316], ["Ga", "1a", 0, 0, 0], ["Al", "6k", 0.3559, 0, 0.8132]], "relaxed_in": "r²SCAN", "starting_structure": "a calculated one from the Alexandria database"}, "values": {"plasma_frequency_eV": 6.15, "rms_fermi_velocity_1e5_m_per_s": 9.35, "resistivity_times_mean_free_path_1e-16_ohm_m2": 13.1, "lowest_plasma_frequency_eV": 6.08, "highest_plasma_frequency_eV": 6.18, "resistivity_times_mean_free_path_along_best_axis_1e-16_ohm_m2": 12.7, "resistivity_times_mean_free_path_along_worst_axis_1e-16_ohm_m2": 13.8}, "ground_state": {"method": "r²SCAN", "program": "dft", "energy_above_hull_meV_per_atom": 86, "magnetic_order": "none"}, "notes_on_the_results": {"notes": ["The plasma frequency is 6.18 eV in the ab plane and 6.08 along c, with a root mean square of 6.15. On their own k-mesh, these sums have 0.22 states per eV and atom at the Fermi level.", "The resistivity times λ is 12.7 × 10⁻¹⁶ Ω m² in the ab plane and 13.8 along c, with a harmonic mean of 13.1."]}, "run_times": {"this_property": ["r²SCAN single point with band energies, 8 runs (17 atoms, 288 k-points): from 10 s (bands at 44 k-points) to 68 s (bands at 320 k-points) on 16 vCPUs (Intel Xeon), summing to 4.8 min.", "BoltzTraP2, band interpolation and Boltzmann transport, 4 runs (17 atoms, 5 bands): from 10 s (44 irreducible k-points) to 13 s (842 irreducible k-points) on 4 vCPUs (AMD EPYC), summing to 49 s.", "Together these used 79 vCPU-minutes."]}}